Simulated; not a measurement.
{"formula": "Al4SbAs3", "space_group": "P-43m", "property": "a calculation that gave no result", "of": {"calculation": "a search for hops corrected by DFT", "settings": {"ion": "As", "by": "interstitial", "charge": 0, "directions": 1}}, "method": {"name": "a search for hops corrected by DFT, for the crystal as relaxed in r²SCAN+rVV10", "program": "UPET 0.3.1, and the DFT code"}, "notes": ["The remaining notes are on the crystal's structure and ground state.", "Without spin–orbit coupling, a narrow gap in r²SCAN+rVV10 of a compound of Sb, Te, Hg or Tl can be too wide as well as too narrow.", "With spin–orbit coupling a gap in r²SCAN+rVV10 is usually too narrow, so it needn't be nearer the real one than the gap without."], "structure": {"cell": {"a": 5.79}, "sites": [["Al", "4e", 0.2591, 0.2591, 0.2591], ["Sb", "1a", 0, 0, 0], ["As", "3c", 0, 0.5, 0.5]], "relaxed_in": "r²SCAN+rVV10", "starting_structure": "an ordered model of a disordered alloy, made by putting other elements into a structure from the Materials Project or the Crystallography Open Database and relaxing it with the learned potential PET-OMat"}, "ground_state": {"method": "r²SCAN+rVV10", "program": "dft", "energy_above_hull_meV_per_atom": 30, "magnetic_order": "none"}, "notes_on_the_results": {"notes": ["No barrier is given for interstitial As in a neutral cell, since DFT didn't settle the saddle in 10 steps from the learned potential's structure. The search ran in the learned potential PET-MAD, in a supercell of 64 atoms that repeats every 11.6 Å, with the crystal's lattice held. The supercell is neutral, but its interstitial may pass charge to the crystal's bands, and a real one may be charged. As the potential relaxes it in this supercell, without DFT, the interstitial can rest in several forms. Form A is a pair of As atoms 2.36 Å apart that share one As site. Form B, which is 0.04 eV higher, is at (0.05, 0.17, 0.43), with 1 Al at 2.33 Å and 1 As at 2.37 Å. In r²SCAN+rVV10, form A is the lowest, and form B is 0.30 eV higher. Energies are counted from the interstitial's lowest form, and the potential's values, in the same supercell, are in brackets. Those, and the lengths of the hops, come from structures that the potential relaxed and DFT didn't. The interstitial's hops calculated in r²SCAN+rVV10 are one from form B to form B, in which 2 atoms move together, by 1.95 and 1.95 Å, with its saddle at 0.33 eV (0.42); one from form A to form A, in which 3 atoms move together, by 2.04, 1.25 and 1.25 Å, at 0.93 eV (0.49). DFT's steps broke off before they had settled the saddle at 0.93 eV, so that energy is only the last step's, and is no result. The potential's own energies, on structures that it relaxed and DFT didn't, give 0.49 eV in this supercell. DFT has no energy for the saddle that limits the path, and each figure that it has comes from a run that broke down, so it is no result. For such a defect a potential can be much farther from DFT than for a simple ion in a salt. In the supercell the potential has 0.49 eV for the saddle that limits its own easiest path, and on the same structures, with no atom moved, a second potential, PET-OMat, has 0.45 eV."]}, "run_times": {"this_calculation": ["The learned potential PET-MAD, relaxations and nudged elastic bands for an interstitial's hops (65 atoms, at least 17 paths, minima and saddles relaxed again with 257 atoms): 18 min on 16 vCPUs (Intel Xeon).", "The learned potential PET-MAD, finite-difference Hessian to precondition DFT's steps, 4 runs (65 atoms): 41 to 45 s each on 4 vCPUs (Intel Xeon), summing to 2.9 min.", "r²SCAN+rVV10 single point, 19 runs (65 atoms, 1 k-point, spin-polarised): 12 to 20 s each on 16 vCPUs (AMD EPYC), summing to 5.3 min.", "Together these used 6.4 vCPU-hours."]}}